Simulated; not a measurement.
{"formula": "Fe2NiGa", "space_group": "P4/mmm", "property": "relaxed structure and formation energy", "method": {"name": "r²SCAN", "program": "dft", "known_error": "On magnetic metals in our tests, it missed measured formation enthalpies by 0.08 eV per atom and volumes by 2% on average. Its competing phases and elements may have used any of our builds. Put on one zero, their energies agreed within 0.13 meV per atom in nine of ten, but about one magnetic run in fifty ended in another state."}, "notes": ["A learned potential took the relaxation's first steps, and DFT finished it. No distortion of lower symmetry was looked for, except any that an order of spins or orbitals brings, so the crystal may be unstable against one.", "The hull is built from a list of measured and predicted phases of these elements, in the same method. Most of those were relaxed by a learned potential and then loosely by DFT, which in a few left the potential's cell as it was.", "In our tests the cohesive energies of 22 transition metals missed by 0.4 eV per atom on average, and a compound carries its elements' errors in proportion.", "The states at the Fermi level are averaged over about 0.1 eV.", "The formation energy is relative to ferromagnetic bcc Fe, ferromagnetic fcc Ni and α-Ga.", "r²SCAN puts the magnetic metals Cr, Fe and Co too low in energy beside many of their compounds, so one that has been made can seem unstable, most of all where that element is among its competing phases. In our tests, the formation energies of CoSb, Co₂P, Zr₂Co, HfCo₂, FeGe, FeSi and Cr₃Si lay about 0.1 to 0.2 eV per atom above measured ones, but those of Pt's alloys with Cr or Fe (CrPt₃, FePt, FePt₃ and Fe₃Pt) lay about as far below.", "r²SCAN can give a metal moments that are too large, or that the real one lacks, and can choose the wrong order."], "caution": "Some of these results are doubtful; see the notes after them.", "values": {"formation_energy_eV_per_atom": -0.171, "energy_above_hull_meV_per_atom": 38, "cohesive_energy_eV_per_atom": 4.38, "band_gap_eV": 0.0, "states_at_fermi_level_per_eV_per_atom": 0.69, "unenhanced_sommerfeld_coefficient_mJ_per_K2_per_mol_of_atoms": 1.64, "density_g_per_cm3": 8.37, "volume_Å3_per_atom": 11.9, "magnetic_order": "ferromagnetic", "kind_of_order_is_decided_in_this_method": true, "net_moment_μB_per_formula_unit": 5.55, "dimensions_of_bonding": 3, "is_polar": false, "nearest_neighbours_Å": {"Fe–Fe": 2.5, "Ni–Ga": 2.5}, "neighbours": {"Fe": "4 Fe at 2.50 Å, 4 Ni at 2.60 Å and 4 Ga at 2.60 Å [cuboctahedron]", "Ni": "4 Ga at 2.50 Å and 8 Fe at 2.60 Å [cuboctahedron]", "Ga": "4 Ni at 2.50 Å and 8 Fe at 2.60 Å [cuboctahedron]"}, "shortest_distances_of_other_pairs_Å": {"Ni–Ni": 3.54, "Ga–Ga": 3.54}, "lowest_mixture_of_other_formulas": [{"formula": "Fe8Ni", "space_group": "I4/mmm", "share_of_atoms": 0.562, "formation_energy_eV_per_atom": -0.044, "structure_is_from": "Alexandria"}, {"formula": "Ni2Ga3", "space_group": "P-3m1", "share_of_atoms": 0.312, "formation_energy_eV_per_atom": -0.426, "structure_is_from": "the Materials Project"}, {"formula": "NiGa", "space_group": "P6/mmm", "share_of_atoms": 0.125, "formation_energy_eV_per_atom": -0.402, "structure_is_by_analogy": true}], "energy_above_that_mixture_meV_per_atom": 38}, "measured": ["Measured on Fe2NiGa (inverse Heusler, Hg2CuTi type, F-43m): saturation moment per atom 1.222 μB (SQUID magnetometry).", "Measured on GaFe2Ni (Fm-3m): volume 12.07 Å³/atom (diffraction)."], "structure": {"cell": {"a": 3.539, "c": 3.801}, "sites": [["Fe", "2e", 0, 0.5, 0.5], ["Ni", "1a", 0, 0, 0], ["Ga", "1c", 0.5, 0.5, 0]], "relaxed_in": "r²SCAN", "before_relaxation": {"source": "a calculated one from the Alexandria database", "space_group": "P4/mmm", "cell": {"a": 3.579, "c": 3.857}, "sites": [["Fe", "2e", 0, 0.5, 0.5], ["Ni", "1a", 0, 0, 0], ["Ga", "1c", 0.5, 0.5, 0]]}}, "notes_on_the_results": {"notes": ["Another structure of this formula, one from OQMD in space group F-43m, lies 10 meV per atom below the crystal. That structure has a formation energy of −0.181 eV per atom and 11.7 Å³ per atom, and is listed with 4 atoms in its primitive cell. On its own mesh of k-points, that structure's gap is zero in r²SCAN.", "The NiGa in the mixture lies 41 meV per atom below a measured form, which is in space group Pm-3m (COD 1523760).", "Another structure of this formula, one from the Materials Project in space group Fm-3m, lies 210 meV per atom above the crystal."]}, "run_times": {"relaxation_and_ground_state": ["The learned potential PET-OMat, first guess at the structure, which DFT may not use (4 atoms): 5 s on 4 vCPUs (AMD EPYC).", "r²SCAN single point, 14 runs: from 6 s (4 atoms, 192 k-points, spin-polarised) to 44 s (16 atoms, 256 k-points, spin-polarised, light settings) on 4 vCPUs, summing to 4.3 min.", "r²SCAN single point (16 atoms, 484 k-points, spin-polarised): 20 s on 16 vCPUs (Intel Xeon).", "r²SCAN relaxation (4 atoms, 768 k-points, spin-polarised, 6 steps): 19 s on 4 vCPUs (Intel Xeon).", "r²SCAN relaxation, 5 runs (spin-polarised): from 16 s (8 atoms, 384 k-points, 6 steps) to 27 s (16 atoms, 484 k-points, 4 steps) on 16 vCPUs (Intel Xeon), summing to 1.8 min.", "r²SCAN single point, 2 runs (spin-polarised, light settings): 15 s (8 atoms, 486 k-points) and 34 s (4 atoms, 896 k-points) on 4 vCPUs.", "r²SCAN single point with band energies (4 atoms, 4,312 k-points, bands at 382 k-points, spin-polarised): 15 s on 16 vCPUs (Intel Xeon).", "Together these used 60 vCPU-minutes."]}}